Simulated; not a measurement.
{"material": "amorphous SiO₂/largely crystalline HfO₂ with an oxide layer of 50% Ca and 50% Mg", "family": "dipole layers between amorphous silica and largely crystalline hafnia", "design": {"dopant": "Mg", "codopant": "Ca", "share": 50}, "added_cations_1e14_per_cm2": {"Ca": 3.63, "Mg": 3.63}, "method": "Learned potentials made this structure. NEP89 quenched the two films, and PET-MAD relaxed them, and then, with every mass set to 25 u, melted the middle of the stack at 5000 K, held it at 3200 K for 4.5 ps, cooled it to 1400 K in 9 ps and then to 100 K, and relaxed it. r²SCAN at 500 eV (PAW, Γ point, dipole correction) then relaxed it for up to 12 steps, towards 0.12 eV/Å. Atoms tagged 0 stayed where the potentials put them, and those tagged 2 moved as one body. The undoped stacks' and crystalline oxides' values were calculated beforehand in the DFT code, with the same PAW files. A threshold shift is the vacuum step of a blank, which is the same stack with a layer of HfO₂, less this stack's.", "check_against_measurements": "This method missed its check: for six elements, differences between mean shifts were 0.32 V off, where 0.25 was allowed and predicting no change gives 0.44. That supports a large change's direction, and not its size. The other quantities are unchecked. No measured shift was compared for Ca.", "limits": "There is no silicon channel, gate metal or fixed charge, and the layer was put at the interface by hand. The potentials have no explicit long-range electrostatics. PET-MAD's energies favour large dipoles more than r²SCAN's do, so it probably exaggerates differences between layers. The slab's free faces can set its gap. The melt's height is fixed by an assumed volume for each oxide, which the added thickness mostly repeats.", "note": "This is one small glass. Its step scatters from glass to glass by 0.6 to 1.2 V, depending on the layer, so only the mean of many is a prediction. A state's shares are as the DFT code divides it among the atoms, and another division would give other shares.", "zero_of_the_shifts": "The blank only adds HfO₂ to HfO₂, which should shift nothing, yet its vacuum step lies 0.26 ± 0.05 V from that of the stack with no layer, for an unknown cause. So the zero of these shifts is unsure by about that much, and those from the blank were mostly more negative than the measured ones.", "threshold_shift_of_all_cells_V": {"mean": -0.598, "standard_error": 0.076, "cells": 128, "mean_from_the_stack_with_no_layer": -0.333}, "r2SCAN": {"vacuum_step_hafnia_less_silica_eV": -2.446, "slab_gap_eV": 3.302, "highest_filled_state_shares": {"O": 0.95, "Si": 0.04, "Hf": 0.0, "Ca": 0.0, "Mg": 0.01}, "lowest_empty_state_shares": {"O": 0.4, "Si": 0.0, "Hf": 0.6, "Ca": 0.0, "Mg": 0.0}, "threshold_shift_V": 0.829, "largest_force_left_eV_per_angstrom": 0.09, "dopants": {"Ca": {"effective_coordination_number": 4.88, "oxygen_bond_angstrom": 2.37, "share_of_its_oxygens_on_Si": 0.94, "share_of_its_oxygens_on_Hf": 0.18}, "Mg": {"effective_coordination_number": 3.89, "oxygen_bond_angstrom": 2.001, "share_of_its_oxygens_on_Si": 0.8, "share_of_its_oxygens_on_Hf": 0.27}}, "Si_O_Si_bridges": 37, "oxygens_on_one_Si": 22, "O_O_bonds": 0}, "structure_from_the_learned_potentials": {"cell_angstrom": [10.5, 10.5, 28.0], "elements": "O O O O Si O Si O O O O O Si O O Si Si Si O Si Si O O O Si O Si O O Si O O O Si O O O O O Si Si O O Si O O O O O Si Si O O O O O O Si Si O Si O O O Si Si O O Si O O Si O O Hf Hf O O O O O O O O O Hf Hf O Hf O Hf Hf Hf Hf O O Hf O Hf O O O O O O O O Hf Hf O Hf Hf Hf O O O Hf O O O O O O Hf O Hf O O O O O O Hf Hf O O O Hf O O O O Hf Hf O O O Ca O Mg O Mg O Mg Ca Ca O Ca Mg O", "tags": "1011000011011110101110010000111011011111000100010111010000001110010100101121121211222112121112222122121112122222112222212112111112122121111222121111111111111111", "positions_angstrom": [[4.161, 8.554, 9.657], [8.443, 6.073, 7.632], [6.324, 4.582, 12.074], [4.858, 9.961, 11.691], [9.724, 2.888, 8.113], [2.887, 0.908, 7.817], [4.263, 3.494, 6.785], [10.034, 6.24, 5.622], [0.018, 9.466, 12.758], [8.282, 0.279, 13.508], [4.219, 4.968, 6.118], [2.53, 6.422, 10.321], [3.476, 1.783, 9.072], [7.574, 5.182, 9.886], [3.248, 1.326, 12.725], [7.697, 0.242, 5.643], [0.917, 0.265, 15.746], [8.454, 5.959, 5.998], [10.363, 1.328, 11.958], [4.787, 0.889, 12.642], [6.91, 3.054, 12.42], [3.634, 6.554, 7.98], [2.22, 6.694, 5.816], [2.224, 1.228, 15.977], [1.938, 1.7, 6.731], [7.77, 4.581, 5.408], [6.352, 8.117, 5.902], [4.83, 7.526, 5.758], [9.828, 6.481, 10.069], [5.088, 9.826, 10.057], [0.475, 3.71, 11.22], [3.028, 2.708, 6.029], [8.884, 8.813, 8.834], [8.924, 5.589, 9.1], [8.655, 2.882, 6.925], [9.449, 2.086, 9.522], [1.199, 3.887, 14.152], [5.778, 1.982, 11.895], [2.479, 1.977, 10.289], [9.803, 2.6, 11.072], [7.491, 9.409, 8.286], [9.236, 10.458, 5.199], [0.541, 7.594, 7.716], [9.834, 0.334, 13.222], [6.641, 9.567, 5.17], [3.904, 3.24, 8.377], [10.012, 4.357, 8.748], [6.658, 9.67, 9.658], [6.643, 8.289, 7.485], [6.555, 5.858, 10.999], [6.438, 7.16, 15.99], [0.638, 9.148, 9.982], [7.672, 0.173, 7.277], [3.096, 5.45, 15.472], [0.144, 10.117, 7.484], [0.609, 8.67, 5.315], [5.844, 3.1, 6.614], [0.024, 8.908, 8.564], [0.727, 7.261, 6.116], [7.322, 1.73, 5.09], [2.261, 5.068, 14.001], [5.393, 0.319, 14.015], [5.167, 6.169, 10.199], [1.306, 0.767, 5.559], [0.179, 10.134, 5.854], [3.839, 6.898, 9.577], [0.671, 2.4, 7.532], [7.787, 6.762, 16.816], [3.73, 6.478, 6.382], [7.495, 7.1, 5.356], [4.701, 0.774, 9.463], [7.357, 3.101, 5.997], [7.545, 1.856, 19.101], [2.255, 1.828, 19.063], [7.416, 7.065, 22.481], [1.141, 3.536, 18.815], [1.538, 6.52, 13.804], [8.564, 1.816, 22.909], [8.359, 2.957, 11.725], [8.89, 3.567, 21.096], [6.18, 6.499, 14.589], [0.228, 8.768, 19.178], [3.313, 5.312, 22.907], [0.916, 3.563, 20.904], [0.877, 8.815, 22.862], [1.052, 0.1, 18.84], [8.902, 1.949, 17.614], [8.565, 8.814, 22.91], [6.334, 3.622, 18.763], [6.164, 3.568, 20.897], [4.225, 8.862, 17.07], [3.641, 1.718, 17.594], [1.072, 6.948, 18.74], [7.416, 3.565, 22.483], [3.319, 8.819, 22.906], [6.123, 8.817, 22.851], [4.755, 8.818, 21.376], [3.336, 4.529, 12.936], [10.007, 8.816, 21.387], [3.318, 1.816, 22.905], [7.585, 5.413, 19.004], [3.635, 3.565, 21.088], [5.001, 1.852, 19.21], [0.115, 1.026, 14.552], [2.705, 7.298, 17.537], [3.64, 7.066, 21.096], [10.335, 3.53, 17.158], [4.755, 1.817, 21.376], [7.419, 0.064, 22.483], [0.874, 1.817, 22.864], [10.007, 1.816, 21.388], [2.169, 3.564, 22.486], [6.505, 0.121, 18.604], [7.605, 0.731, 16.793], [8.888, 7.069, 21.091], [6.118, 5.316, 22.853], [2.169, 7.065, 22.487], [6.166, 7.064, 20.895], [0.918, 7.068, 20.902], [4.977, 5.233, 19.229], [3.638, 0.068, 21.089], [2.279, 5.253, 19.013], [5.033, 8.726, 19.084], [2.173, 0.065, 22.488], [0.22, 6.523, 16.948], [3.702, 5.212, 17.542], [2.476, 3.514, 17.218], [10.227, 1.848, 19.268], [4.96, 3.54, 17.206], [0.871, 5.32, 22.855], [0.954, 9.191, 15.579], [8.561, 5.318, 22.906], [4.752, 5.315, 21.378], [1.811, 7.428, 15.529], [6.123, 1.818, 22.85], [5.282, 6.761, 17.173], [10.233, 5.31, 19.21], [9.023, 5.288, 17.525], [7.578, 8.92, 18.834], [8.891, 0.065, 21.097], [0.917, 0.064, 20.907], [6.166, 0.065, 20.896], [6.582, 7.238, 18.876], [10.003, 5.319, 21.382], [0.007, 0.574, 17.11], [6.136, 8.74, 15.98], [7.815, 3.658, 17.222], [9.179, 8.26, 11.309], [6.865, 2.923, 14.036], [2.284, 2.969, 12.065], [5.022, 0.265, 17.171], [7.03, 1.005, 14.813], [7.107, 7.179, 11.725], [1.217, 2.958, 15.731], [5.24, 4.55, 14.203], [5.537, 8.56, 13.582], [3.538, 8.372, 15.25], [1.761, 10.38, 11.392], [0.95, 5.392, 10.289], [2.704, 10.048, 17.929]]}, "structure_after_r2SCAN": {"cell_angstrom": [10.5, 10.5, 28.0], "elements": "O O O O Si O Si O O O O O Si O O Si Si Si O Si Si O O O Si O Si O O Si O O O Si O O O O O Si Si O O Si O O O O O Si Si O O O O O O Si Si O Si O O O Si Si O O Si O O Si O O Hf Hf O O O O O O O O O Hf Hf O Hf O Hf Hf Hf Hf O O Hf O Hf O O O O O O O O Hf Hf O Hf Hf Hf O O O Hf O O O O O O Hf O Hf O O O O O O Hf Hf O O O Hf O O O O Hf Hf O O O Ca O Mg O Mg O Mg Ca Ca O Ca Mg O", "tags": "1011000011011110101110010000111011011111000100010111010000001110010100101121121211222112121112222122121112122222112222212112111112122121111222121111111111111111", "positions_angstrom": [[4.175, 8.556, 9.622], [8.443, 6.073, 7.632], [6.388, 4.557, 12.033], [4.856, 9.964, 11.637], [9.724, 2.888, 8.113], [2.887, 0.908, 7.817], [4.263, 3.494, 6.785], [10.034, 6.24, 5.622], [0.159, 9.425, 12.704], [8.366, 0.157, 13.376], [4.219, 4.968, 6.118], [2.532, 6.464, 10.335], [3.508, 1.773, 9.049], [7.575, 5.188, 9.862], [3.312, 1.322, 12.741], [7.697, 0.242, 5.643], [1.044, 0.193, 15.579], [8.454, 5.959, 5.998], [10.426, 1.29, 11.882], [4.84, 0.87, 12.608], [6.975, 3.026, 12.355], [3.634, 6.554, 7.98], [2.22, 6.694, 5.816], [2.355, 1.147, 15.806], [1.938, 1.7, 6.731], [7.77, 4.581, 5.408], [6.352, 8.117, 5.902], [4.83, 7.526, 5.758], [9.841, 6.47, 10.065], [5.1, 9.827, 10.012], [0.538, 3.686, 11.159], [3.028, 2.708, 6.029], [8.886, 8.808, 8.837], [8.931, 5.588, 9.088], [8.655, 2.882, 6.925], [9.461, 2.062, 9.501], [1.384, 3.802, 13.951], [5.834, 1.956, 11.846], [2.541, 1.924, 10.292], [9.866, 2.58, 11.026], [7.491, 9.409, 8.286], [9.236, 10.458, 5.199], [0.541, 7.594, 7.716], [9.925, 0.279, 13.119], [6.641, 9.567, 5.17], [3.904, 3.24, 8.377], [10.012, 4.357, 8.748], [6.679, 9.663, 9.668], [6.643, 8.289, 7.485], [6.563, 5.853, 10.973], [6.613, 7.087, 15.804], [0.648, 9.13, 9.978], [7.672, 0.173, 7.277], [3.23, 5.403, 15.303], [0.144, 10.117, 7.484], [0.609, 8.67, 5.315], [5.844, 3.1, 6.614], [0.024, 8.908, 8.564], [0.727, 7.261, 6.116], [7.322, 1.73, 5.09], [2.41, 5.022, 13.831], [5.497, 0.255, 13.937], [5.163, 6.166, 10.203], [1.306, 0.767, 5.559], [0.179, 10.134, 5.854], [3.842, 6.9, 9.566], [0.671, 2.4, 7.532], [7.966, 6.681, 16.616], [3.73, 6.478, 6.382], [7.495, 7.1, 5.356], [4.752, 0.772, 9.396], [7.357, 3.101, 5.997], [7.722, 1.765, 18.918], [2.433, 1.756, 18.863], [7.611, 6.984, 22.276], [1.315, 3.459, 18.607], [1.639, 6.448, 13.65], [8.759, 1.734, 22.703], [8.435, 2.95, 11.696], [9.085, 3.486, 20.89], [6.322, 6.437, 14.408], [0.417, 8.69, 18.988], [3.509, 5.23, 22.701], [1.111, 3.481, 20.698], [1.072, 8.734, 22.656], [1.24, 0.022, 18.646], [9.065, 1.862, 17.433], [8.76, 8.732, 22.704], [6.504, 3.54, 18.55], [6.36, 3.486, 20.691], [4.397, 8.791, 16.861], [3.811, 1.641, 17.396], [1.238, 6.87, 18.538], [7.612, 3.484, 22.277], [3.515, 8.738, 22.7], [6.319, 8.736, 22.645], [4.951, 8.736, 21.17], [3.5, 4.51, 12.781], [10.203, 8.735, 21.181], [3.514, 1.735, 22.699], [7.764, 5.332, 18.805], [3.83, 3.484, 20.882], [5.176, 1.788, 19.004], [0.183, 0.996, 14.453], [2.879, 7.234, 17.36], [3.835, 6.985, 20.89], [10.5, 3.447, 16.958], [4.95, 1.736, 21.17], [7.614, -0.017, 22.277], [1.07, 1.736, 22.658], [10.202, 1.735, 21.182], [2.364, 3.483, 22.28], [6.684, 0.026, 18.399], [7.787, 0.623, 16.63], [9.084, 6.987, 20.885], [6.314, 5.235, 22.648], [2.364, 6.984, 22.281], [6.361, 6.983, 20.689], [1.113, 6.987, 20.696], [5.157, 5.156, 19.029], [3.834, -0.013, 20.883], [2.445, 5.179, 18.821], [5.222, 8.647, 18.88], [2.369, -0.016, 22.282], [0.391, 6.439, 16.755], [3.858, 5.149, 17.359], [2.646, 3.445, 17.017], [10.408, 1.778, 19.074], [5.132, 3.48, 16.99], [1.067, 5.239, 22.649], [1.094, 9.123, 15.415], [8.757, 5.237, 22.7], [4.948, 5.234, 21.172], [1.955, 7.367, 15.355], [6.318, 1.737, 22.644], [5.452, 6.668, 16.974], [10.403, 5.229, 19.008], [9.188, 5.204, 17.322], [7.763, 8.832, 18.661], [9.087, -0.016, 20.891], [1.113, -0.017, 20.701], [6.362, -0.016, 20.691], [6.764, 7.157, 18.668], [10.198, 5.238, 21.176], [0.16, 0.473, 16.957], [6.319, 8.668, 15.83], [7.98, 3.565, 17.036], [9.248, 8.254, 11.281], [6.958, 2.867, 13.97], [2.353, 2.944, 12.012], [5.195, 0.2, 16.972], [7.146, 0.932, 14.685], [7.11, 7.193, 11.684], [1.354, 2.872, 15.532], [5.337, 4.485, 14.141], [5.771, 8.507, 13.369], [3.684, 8.306, 15.067], [1.858, 10.342, 11.318], [0.975, 5.394, 10.236], [2.89, 9.978, 17.746]]}, "run_times": ["melt and quench of 2 cells with the learned potential PET-MAD, 64 runs (160 atoms): 2,110 to 10,808 s each on 4 vCPUs (AMD EPYC, Intel Xeon).", "r²SCAN relaxation, 128 runs (160 atoms): 82 to 822 s each on 16 vCPUs (AMD EPYC, Intel Xeon).", "HSE06 single point, 4 runs (160 atoms): 378 to 899 s each on 16 vCPUs (AMD EPYC, Intel Xeon)."]}